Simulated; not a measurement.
{"formula": "Mg2GeO4", "space_group": "Pnma", "property": "point defect", "of": {"defect": "interstitial O"}, "method": {"name": "HSE06 supercell at one k-point, with the atoms held where r²SCAN left them after a search in PBEsol, and corrected for its size", "program": "VASP 6.6.1, with our DFT code for the band gap and the permittivities, and pydefect 0.10.1 for the correction", "known_error": "This sort of defect wasn't checked systematically, but donors' levels deeper than 0.1 eV were 0.3 eV from measured ones on average, and anion vacancies' 0.5 eV."}, "notes": ["Charges from +2 to −2 were calculated, in a supercell of 112 atoms whose images lie 11.5 Å apart. There, at one mean-value k-point, away from Γ, VASP relaxed 16 defect structures with PBEsol, and then, with r²SCAN, the best at each charge that the defect held. A relaxation stops, often at its first step in the second functional, once it is predicted to gain under 4 meV more in the first or 8 meV in the second, and that gain is counted. One that runs out of steps may have up to 50 meV left. The size correction (after Kumagai and Oba) uses a static permittivity of 7.4 to 7.7 by axis.", "Each charge's spin was chosen in PBEsol, at a k-point that splits degenerate levels, so a higher one may be the true one. Only its likeliest places were calculated, so a lower one may have been missed. Only the nearest neighbours are listed, so longer bonds may be left out.", "The remaining notes are on the crystal's structure and ground state.", "A real form can lie above another if it is made at high pressure or temperature. DFT can also misrank two forms, as r²SCAN puts rutile above anatase, and hcp Co above bcc.", "The gap in r²SCAN is typically 20 to 30% too narrow, by our tests."], "caution": "Some of these results are doubtful; see the notes after them.", "values": {"host_band_gap_eV": 5.47, "stable_charges": [2, 1, 0, -2], "transition_levels": [{"charges": "+2/+1", "above_valence_band_eV": 0.19, "below_conduction_band_eV": 5.28}, {"charges": "+1/0", "above_valence_band_eV": 1.13, "below_conduction_band_eV": 4.35}, {"charges": "0/-2", "above_valence_band_eV": 3.82, "below_conduction_band_eV": 1.65}]}, "structure": {"cell": {"a": 10.292, "b": 6.023, "c": 4.913}, "sites": [["Mg", "4a", 0, 0, 0], ["Mg", "4c", 0.2243, 0.25, 0.4928], ["Ge", "4c", 0.4053, 0.25, 0.9356], ["O", "4c", 0.06, 0.25, 0.7292], ["O", "4c", 0.4082, 0.25, 0.2883], ["O", "8d", 0.1647, 0.521, 0.2661]], "relaxed_in": "r²SCAN", "starting_structure": "a calculated one from the Materials Project"}, "ground_state": {"method": "r²SCAN", "program": "our DFT code", "energy_above_hull_meV_per_atom": 18, "magnetic_order": "none"}, "notes_on_the_results": {"notes": ["VASP then ran HSE06 on five of the defect's structures and on the perfect cell, with the atoms held. Those are the states that were stable in r²SCAN or might become so, and the hybrid hasn't tested any other charge. The valence-band top is the perfect cell's highest level, moved by r²SCAN's step from its k-point to the true top, and the gap of 5.5 eV is HSE06's by our DFT code.", "As the Fermi level rises through the gap, the defect's charge goes from +2 to +1, then 0, then −2. (+2/+1) lies 0.19 eV above the valence-band top and 5.28 eV below the conduction-band bottom. (+1/0) lies 1.13 eV above the valence-band top and 4.35 eV below the conduction-band bottom. (0/−2) lies 3.82 eV above the valence-band top and 1.65 eV below the conduction-band bottom. It takes more than one electron at once (negative U), and there the charge −1 lies 0.31 eV higher.", "Counting from the valence-band top, the study from r²SCAN's energies, in the same gap, has (+2/+1) at 0.13 eV; (+1/0) at 1.23 eV; (0/−2) at 3.79 eV.", "At a charge of −2, it has 2 Ge at 1.89 Å and 2 Mg at 1.98 to 2.02 Å, and one O atom has moved 1.2 Å away from it. At a charge of 0, it has 1 O at 1.48 Å, and one O atom has moved 0.7 Å away from it. At a charge of +1, with one unpaired electron and 89% of the atoms' spin on two O, it has 1 O at 1.35 Å. At a charge of +2, it has 2 O at 1.48 Å, and one O atom has moved 0.8 Å towards it.", "At a charge of +2, HSE06 leaves a force of 1.6 eV/Å, net of any in the perfect cell, on an atom, so that state might gain up to some tenths of an eV by relaxing.", "That near the valence-band top, and at so high a charge, (+2/+1) may not lie in the gap at all, given the error of the correction for the cell's size.", "In the study in r²SCAN, the last hole at a charge of +2 is bound hardly more deeply, if at all, than one that traps itself in the perfect crystal, which gains 0.74 eV with its self-interaction avoided. So it may belong or pass to the host, and that charge may not be stable. HSE06 often makes so wide a gap too narrow, by a few tenths of an eV or, in the widest, by over 2 eV, so levels may lie further from one edge or both than is given, and one just inside the true gap may be missed.", "The remaining notes are on the crystal's structure and ground state.", "The crystal lies 18 meV per atom above another structure of this formula, a measured one (COD 9010486) in space group Fd-3m."]}, "run_times": {"this_property": ["Our DFT code, r²SCAN single point (28 atoms, 36 k-points): 12 s on 4 vCPUs (AMD EPYC).", "Our DFT code, HSE06 single point (28 atoms, 16 k-points): 42 s on 16 vCPUs (AMD EPYC).", "Our DFT code, r²SCAN single point with band energies (28 atoms, 64 k-points, bands at 4 k-points): 22 s on 4 vCPUs (AMD EPYC).", "Our DFT code, r²SCAN DFPT Γ-point phonons, permittivity and Born charges with their ground state (28 atoms, 36 k-points, further k-points of its own for the field's response): 74 s on 16 vCPUs (AMD EPYC).", "pydefect, finite-size charge corrections, 19 runs: 2 to 3 s each on 4 vCPUs, summing to 44 s.", "Its runs, timed or not, include those on the perfect crystal, and the semilocal search for the defect's structures."]}}